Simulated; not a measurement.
{"formula": "CaMgZnGa", "space_group": "F-43m", "property": "Bader charges", "method": {"name": "r²SCAN, with Bader's analysis of the density", "program": "our DFT code", "known_error": "In our tests on over 100 crystals, our DFT code's and VASP's mean charges of an element differed by 0.01 e in the median, and by about 0.3 e at most, in perchlorates, where our DFT code's match a calculation with all the electrons."}, "notes": ["A Bader charge is not an oxidation state: in a salt it's usually smaller, and in an alloy it also counts how the atoms share the space.", "Our own script averages the atoms' charges, and gives any maximum of the density on a bond between two like atoms of a non-metal or metalloid to those atoms.", "Electrons between the atoms, as in an electride, count as an atom's unless the density has a maximum there."], "values": {"mean_charges_e": {"Ca": 1.26, "Mg": 1.47, "Zn": -1.11, "Ga": -1.62}, "mean_basin_volumes_Å3": {"Ca": 13.7, "Mg": 7.5, "Zn": 27.9, "Ga": 33.1}}, "structure": {"cell": {"a": 6.902}, "sites": [["Ca", "4a", 0, 0, 0], ["Mg", "4b", 0.5, 0.5, 0.5], ["Zn", "4c", 0.25, 0.25, 0.25], ["Ga", "4d", 0.75, 0.75, 0.75]], "relaxed_in": "r²SCAN", "starting_structure": "a calculated one from the Alexandria database"}, "ground_state": {"method": "r²SCAN", "program": "our DFT code", "energy_above_hull_meV_per_atom": 80, "magnetic_order": "none"}, "run_times": {"this_property": ["Our DFT code, r²SCAN single point with Bader charges (4 atoms, 14×14×14 k-mesh): 12 s on 4 vCPUs (AMD EPYC)."]}}